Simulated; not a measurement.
{"formula": "Zr2Cr3Ir", "space_group": "Cmcm", "property": "magnetocrystalline anisotropy and orbital moments", "method": {"name": "r²SCAN with spin–orbit coupling, in the projected form, by second variation, summed by tetrahedra, without the spins' canting", "program": "dft", "known_error": "On 20 ferromagnetic metals in our tests, given their measured structures and orders, it had the measured easy direction for 16 and the anisotropy constant within a factor of two for 10, but another order can reverse its sign. r²SCAN has no unique form for spins that can tilt. On 60 random magnets with small cells, in the DFT code but with smearing, older PAW data and coarser k-meshes, the spin–orbit part in its multicollinear form, which we trust less, differed from the projected form's by a median of 21%, and had the other sign for 6."}, "notes": ["The anisotropy field is 2K/M, the magnetic hardness is √(K/μ₀M²), and the bound on the energy product is for a coercivity as large as that field.", "The remaining notes are on the crystal's structure and ground state.", "r²SCAN puts the magnetic metals Cr, Fe and Co too low in energy beside many of their compounds, so one that has been made can seem unstable, most of all where that element is among its competing phases.", "r²SCAN can give a metal moments that are too large, or that the real one lacks, and can choose the wrong order."], "caution": "Some of these results are doubtful; see the notes after them.", "structure": {"cell": {"a": 5.286, "b": 8.56, "c": 8.661}, "sites": [["Zr", "8f", 0, 0.3348, 0.0641], ["Cr", "4c", 0, 0.8264, 0.25], ["Cr", "8g", 0.248, 0.5859, 0.25], ["Ir", "4a", 0, 0, 0]], "relaxed_in": "r²SCAN", "starting_structure": "a calculated one, made by putting other elements into a structure from the Materials Project or the Crystallography Open Database and relaxing it with the learned potential PET-OMat"}, "values": {"anisotropy_constant_MJ_per_m3": 0.68, "anisotropy_energy_meV_per_magnetic_atom": 0.14, "easy_axis": "c", "hard_axis": "a", "direction_is_clear_of_the_k_point_error": true, "anisotropy_field_T": 7.5, "magnetic_hardness_parameter": 4.07, "bound_on_the_energy_product_kJ_per_m3": 10, "spin_magnetisation_T": 0.23, "orbital_moments_μB": {"spins along c": {"Zr": -0.017, "Cr2": -0.025, "Cr1": -0.019, "Ir": 0.005}, "spins along b": {"Zr": 0.002, "Cr2": -0.015, "Cr1": -0.014, "Ir": -0.02}}}, "ground_state": {"method": "r²SCAN", "program": "dft", "energy_above_hull_meV_per_atom": 115, "magnetic_order": "ferrimagnetic"}, "notes_on_the_results": {"notes": ["In the calculated order, spins are opposed in all of the Cr1–Cr2 pairs at 2.44 Å and in all at 2.59 Å. An element's sites are numbered as they come in the structure. The real crystal's pattern can be another.", "Spin–orbit coupling is added to the collinear state by second variation. In r²SCAN the spin moments within atomic spheres are Zr −0.21, Cr2 2.41, Cr1 −2.47 μB.", "The easiest direction is c. Spins along b cost 0.139 meV per magnetic atom more, and along a, the hardest, 0.699. The barrier between the first two is K = 0.68 MJ/m³, to within about 0.17 from the k-points and how they are summed.", "In meV per magnetic atom, the energy along b less that along c is made of +0.011 from spin–orbit coupling in second variation with smearing, +0.070 from removing the smearing and +0.057 from the dipolar fields between the atoms (without a sample's shape). Half the change in each element's spin–orbit energy is Zr −0.023, Cr +0.188, Ir −0.161. That splits what two elements cause together equally between them, and would add up to the first part if second order were exact. The shares leave out what removing the smearing adds, so they are at best a rough guide to which element causes the anisotropy.", "Orbital moments are means over a site's atoms, projected on orthogonalised (Löwdin) atomic orbitals, in second variation, and positive where parallel to the atom's spin.", "The elements' parts nearly cancel, so second variation may be far off a self-consistent result.", "The dipolar part is summed over the spin density of the run without spin–orbit coupling. It leaves out each atom's field on itself, taking an atom to be all the points that lie nearest to it. With touching spheres as the atoms, it would be +0.062 meV per magnetic atom, in place of +0.057.", "In its projected form, r²SCAN sees the spin density only along the direction that is being tested, so a tilt of the spins away from that direction has no exchange field. Symmetry lets the spins cant when they lie along some of these directions. The projected form leaves out the energy of that canting, which can exceed the whole anisotropy, and reverse its sign.", "The finest k-mesh has 4,860 points. The directions' energies are summed on it by tetrahedra, which have no smearing but converge more slowly with the k-mesh. The density, the spin and orbital moments and the elements' shares have a Gaussian smearing of 0.1 eV. The PAW data and the cutoff, of 627 eV, are the defaults of the DFT code.", "The anisotropy is for 0 K, and includes the dipolar energy. We haven't tested the orbital moments against measurements. The anisotropy belongs to the distorted crystal, and can be quite different in space group P6_3/mmc, with which the relaxation began.", "The remaining notes are on the crystal's structure and ground state.", "The crystal's relaxation began in space group P6_3/mmc with 12 atoms in the primitive cell, and didn't keep that symmetry.", "A non-collinear magnetic order, of which none was calculated, is likely to be lower."]}, "run_times": {"this_property": ["r²SCAN single point (12 atoms, 180 k-points, spin-polarised): 2.1 min on 4 vCPUs (Intel Xeon).", "NumPy and SciPy, dipolar sum over the spin density: 20 s on 4 vCPUs (Intel Xeon).", "r²SCAN single point with force-theorem magnetic anisotropy, continued from the converged state, 2 runs (12 atoms, 180 k-points, spin-polarised): 19 min (1,440-point k-mesh for the non-self-consistent bands) and 37 min (4,860-point k-mesh for the non-self-consistent bands) on 4 vCPUs (Intel Xeon).", "Together these used 3.9 vCPU-hours."]}}